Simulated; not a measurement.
{"formula": "NdPO4", "space_group": "P2_1/c", "property": "relaxed structure and ground state", "method": {"name": "r²SCANh", "program": "our DFT code", "in_general": "The crystal is relaxed with density functional theory in our DFT code, a plane-wave PAW code, using r²SCANh, a hybrid of r²SCAN with a tenth of exact exchange, with spin. DFT starts from a learned potential's guess (PET-MAD or PET-OMat) where that lies near the starting structure, and from the starting structure too where the guess goes far. A few collinear magnetic orders are tried wherever a moment survives, and the relaxation keeps the starting symmetry unless such an order lowers it. All this is at 0 K, for perfectly ordered crystals, without zero-point energy, spin–orbit coupling, a Hubbard U or long-range dispersion forces. Here r²SCAN relaxes each crystal first and searches its magnetic orders. r²SCANh then relaxes it again on a coarser k-mesh, and its energy is corrected to the usual mesh by the change that r²SCAN shows between the two. That leaves an error of about 2 meV per atom in an insulator, and up to 20 in a metal. Where both functionals give a crystal no moments and a gap of over 0.15 eV, and r²SCAN shows that the coarser mesh displaces its structure, that is corrected in the same way.", "caveats": ["Holding 4f in the core can leave false steps in formation energy against La and Lu, which keep it in the valence. We haven't measured them in r²SCANh. A frozen 4f shell overstates the lanthanides' contraction. In our r²SCAN tests against measured cells, insulators' volumes were typically 2% too large with Pr or Nd and 1 to 2% too small with Dy to Tm, against 0.5% too large with Y, La or Lu.", "Our PAW files hold the 4f electrons of Nd in the core, as those of a trivalent ion, so its 4f moments and levels are left out unless a method treats that shell by name."]}, "notes": ["Nd is calculated as trivalent, with its 4f electrons held in the core, so their moment and levels are left out. Its PAW file is pslibrary's, regenerated by Quantum ESPRESSO 7.5's atomic code with an added f projector that was set by agreement with VASP.", "Holding 4f in the core can leave false steps in formation energy against La and Lu, which keep it in the valence. We haven't measured them in r²SCANh. A frozen 4f shell overstates the lanthanides' contraction. In our r²SCAN tests against measured cells, insulators' volumes were typically 2% too large with Pr or Nd and 1 to 2% too small with Dy to Tm, against 0.5% too large with Y, La or Lu."], "structure": {"cell": {"a": 6.403, "b": 6.971, "c": 8.138, "beta": 126.22}, "sites": [["Nd", "4e", 0.1831, 0.1574, 0.2823], ["P", "4e", 0.3093, 0.6621, 0.1968], ["O", "4e", 0.1176, 0.6679, 0.6185], ["O", "4e", 0.1914, 0.5051, 0.2505], ["O", "4e", 0.3352, 0.6045, 0.0275], ["O", "4e", 0.4139, 0.2122, 0.1252]], "relaxed_in": "r²SCANh", "starting_structure": "a measured one from the Crystallography Open Database", "before_relaxation": {"space_group": "P2_1/c", "cell": {"a": 6.405, "b": 6.95, "c": 8.123, "beta": 126.33}, "sites": [["Nd", "4e", 0.1823, 0.1581, 0.2818], ["P", "4e", 0.309, 0.6626, 0.1963], ["O", "4e", 0.1172, 0.6669, 0.6185], ["O", "4e", 0.1928, 0.5046, 0.2498], ["O", "4e", 0.3326, 0.604, 0.0253], ["O", "4e", 0.4122, 0.2153, 0.1249]]}}, "values": {"volume_Å3_per_atom": 12.21, "density_g_per_cm3": 5.42, "formation_energy_eV_per_atom": -3.298, "band_gap_eV": 7.29, "least_direct_gap_eV": 7.34, "magnetic_order_without_4f_moments": "none"}, "measured": ["Measured at an unlisted temperature: a = 6.405 Å, b = 6.950 Å, c = 8.123 Å and β = 126.33° (Ni et al., American Mineralogist 80, 21, 1995; COD 9001650). The relaxed volume is 0.6% larger. In the measured cell, the relaxed fractional coordinates put every atom within 0.03 Å of its measured place."], "notes_on_the_results": {"notes": ["Relaxed NdPO₄: space group P2_1/c, 24 atoms in the primitive cell, 12.21 Å³ per atom, 5.42 g/cm³", "Neighbours: Nd has 9 O at 2.43 to 2.77 Å [1 more O at 3.20 Å]. P has 4 O (2 at 1.53, 1 at 1.54 and 1 at 1.55 Å). O1 has 1 P at 1.55 Å and 3 Nd (1 at 2.54, 1 at 2.63 and 1 at 2.77 Å). O2 has 1 P at 1.53 Å and 2 Nd at 2.44 and 2.49 Å. O3 has 1 P at 1.54 Å and 2 Nd at 2.44 and 2.53 Å. O4 has 1 P at 1.53 Å and 2 Nd at 2.43 and 2.49 Å.", "Formation energy: −3.298 eV per atom, from double hcp Nd (space group P6_3/mmc), black P (space group Cmce; measured enthalpies start from red P or else from white P, which lies higher) and O₂ molecules.", "Magnetism: no moments. Nd's 4f moment is left out, since its 4f electrons are held in the core.", "r²SCAN had relaxed the crystal to 12.28 Å³ per atom.", "Band gap (r²SCANh): 7.29 eV, indirect, from the zone-boundary point k = (0.5, 0, 0) to Γ. The least direct gap is 7.34 eV, at Γ. On this structure r²SCAN's gap is 6.37 eV, and its least direct gap is 6.42 eV. Here k is in the reciprocal axes of the conventional cell."]}, "run_times": {"this_calculation": ["The learned potential PET-OMat, first guess at the structure, which DFT may not use (24 atoms): 10 s on 4 vCPUs (Intel Xeon).", "Our DFT code, r²SCAN single point, 2 runs (24 atoms): 5 s (12 k-points) and 32 s (36 k-points, spin-polarised) on 4 vCPUs (AMD EPYC).", "Our DFT code, r²SCAN single point, 2 runs (24 atoms): 10 s (126 k-points) and 15 s (144 k-points) on 16 vCPUs (Intel Xeon).", "Our DFT code, r²SCAN relaxation (24 atoms, 36 k-points, 7 steps): 28 s on 16 vCPUs (AMD EPYC).", "Our DFT code, r²SCANh relaxation (24 atoms, 12 k-points, 5 steps): 2.4 min on 16 vCPUs (AMD EPYC).", "Our DFT code, r²SCAN single point with band energies (24 atoms, 36 k-points, bands at 98 k-points): 14 s on 16 vCPUs (AMD EPYC).", "Our DFT code, r²SCAN single point with band energies (24 atoms, 36 k-points, bands at 10 k-points): 13 s on 4 vCPUs (AMD EPYC).", "Our DFT code, r²SCANh single point with band energies (24 atoms, 3×3×3 k-mesh, bands at 5 k-points): 4.6 min on 16 vCPUs (Intel Xeon).", "Together these used 2.2 vCPU-hours."]}}